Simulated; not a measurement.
{"formula": "Au5Ga2Al2", "space_group": "P-1", "property": "plasma frequency and Fermi velocity", "method": {"name": "r²SCAN", "program": "The DFT code and BoltzTraP2 26.3.1", "known_error": "In our tests on 28 metals, its plasma frequencies missed the measured ones by 13% in the median and were mostly too high, most of all in the magnets Fe and FeSn, at 1.7 and 2.6 times the measured."}, "notes": ["BoltzTraP2 interpolated the bands from 5322 irreducible k-points. The sums over the Fermi surface are at 300 K, without spin–orbit coupling. The plasma frequency is Drude's, unscreened. All electrons are taken to have one mean free path λ, which isn't calculated. Correlations that make electrons heavier are left out."], "values": {"plasma_frequency_eV": 5.58, "rms_fermi_velocity_1e5_m_per_s": 9.02, "resistivity_times_mean_free_path_1e-16_ohm_m2": 15.2, "lowest_plasma_frequency_eV": 5.07, "highest_plasma_frequency_eV": 6.29, "resistivity_times_mean_free_path_along_best_axis_1e-16_ohm_m2": 12.4, "resistivity_times_mean_free_path_along_worst_axis_1e-16_ohm_m2": 18.0}, "structure": {"cell": {"a": 4.492, "b": 5.162, "c": 7.11, "alpha": 79.41, "beta": 77.56, "gamma": 85.32}, "sites": [["Au", "1a", 0, 0, 0], ["Au", "2i", 0.3071, 0.7794, 0.5465], ["Au", "2i", 0.4933, 0.6693, 0.1419], ["Ga", "2i", 0.2577, 0.2061, 0.2363], ["Al", "2i", 0.0956, 0.3013, 0.6551]], "relaxed_in": "r²SCAN", "starting_structure": "a calculated one from the Alexandria database"}, "ground_state": {"method": "r²SCAN", "program": "dft", "energy_above_hull_meV_per_atom": 67, "magnetic_order": "none"}, "notes_on_the_results": {"notes": ["The plasma frequency is 6.29 eV at 24° from [1−11], 5.30 at 7° from [10−1] and 5.07 at 19° from b, with a root mean square of 5.58. On their own k-mesh, these sums have 0.26 states per eV and atom at the Fermi level.", "The resistivity times λ is 12.4 × 10⁻¹⁶ Ω m² at 24° from [1−11], 16.3 at 14° from [10−1] and 18.0 at 21° from [110], with a harmonic mean of 15.2."]}, "run_times": {"this_property": ["r²SCAN single point with band energies, 12 runs (9 atoms, 320 k-points): from 11 s (bands at 246 k-points) to 32 s (bands at 963 k-points) on 16 vCPUs, summing to 4.2 min.", "BoltzTraP2, band interpolation and Boltzmann transport, 3 runs (9 atoms, 5 bands): from 8 s (246 irreducible k-points) to 23 s (1,926 irreducible k-points) on 4 vCPUs (AMD EPYC), summing to 43 s.", "BoltzTraP2, band interpolation and Boltzmann transport (9 atoms, 5 bands, 5,322 irreducible k-points): 54 s on 32 vCPUs (AMD EPYC).", "Together these used 99 vCPU-minutes."]}}